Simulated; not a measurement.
{"series": "SiClF3* → SiF3* + Cl*, on the clean faces of conductors", "what_changes": "the face", "about": "These values are gathered from the members' own records, and the series may have further members that aren't given here. A pair of members is compared in the methods that have both. The methods disagree on it if two put it in opposite orders, each by more than any stated margin, and it's otherwise too close to tell if one is within that margin. Signs are counted likewise. A percentage is null where the mean size is within the margin. Agreement between methods doesn't show that they're right.", "quantities": [{"quantity": "the reaction's energy, in eV", "methods_and_checks": ["Plane-wave PAW DFT. rev-vdW-DF2 made the structures and vibrations, from starts that learned potentials proposed, and r²SCAN+rVV10, optB88-vdW and RPBE are single points on those structures. optB88-vdW is close kin to rev-vdW-DF2, so their agreement shows little, and RPBE has no dispersion, so it binds large fragments too weakly. A star marks what is adsorbed. Each fragment is alone in its cell on a clean face, where a film that grows is crowded and rough. Energies are electronic, with no zero-point energy unless they say so. Against 9 binding energies of H, O and small molecules on Ru, Rh and Ir, derived from measurements, the mean absolute error was 0.33 eV (29% of the mean size) in rev-vdW-DF2, 0.49 (43%) in r²SCAN+rVV10, 0.33 (29%) in optB88-vdW and 0.29 (25%) in RPBE. In rev-vdW-DF2, all of them were too strong. RPBE's error is mostly that of NH₃ and two alkanes, which it binds too weakly or not at all. In rev-vdW-DF2, 7 differences between them of over 0.2 eV (0.61 on average) were 25% off, and 100% had the right sign. So rev-vdW-DF2 missed our pass mark (0.2 eV and 25%, with differences under 50% off and 85% right in sign). Trends between faces are barely tested. No measured case had a halogen, a precursor or a large ligand, or was on Mo or a compound."], "members": [{"member": "C49-TiSi₂(021)", "note": "SiClF3* is taken as it lands from the gas, with no full bond from its Si to the slab. A form with one may be much lower, and may be the one in which it lands on another face.", "rev-vdW-DF2": -1.08, "r²SCAN+rVV10": -1.17, "optB88-vdW": -1.03, "RPBE": -0.6}, {"member": "C54-TiSi₂(111)", "note": "SiClF3* is taken as it lands from the gas, with no full bond from its Si to the slab. A form with one may be much lower, and may be the one in which it lands on another face.", "rev-vdW-DF2": -0.49, "r²SCAN+rVV10": -0.4, "optB88-vdW": -0.42, "RPBE": -0.12}, {"member": "C54-TiSi₂(131)", "note": "SiClF3* is taken as it lands from the gas, with no full bond from its Si to the slab. A form with one may be much lower, and may be the one in which it lands on another face.", "rev-vdW-DF2": -1.91, "r²SCAN+rVV10": -1.94, "optB88-vdW": -1.86, "RPBE": -1.58}, {"member": "CoSi(100)", "note": "SiClF3* is taken as it lands from the gas, with no full bond from its Si to the slab. A form with one may be much lower, and may be the one in which it lands on another face.", "rev-vdW-DF2": -1.01, "r²SCAN+rVV10": -1.0, "optB88-vdW": -1.0, "RPBE": -0.91}, {"member": "CoSi₂(110)", "note": "SiClF3* is taken as it lands from the gas, with no full bond from its Si to the slab. A form with one may be much lower, and may be the one in which it lands on another face.", "rev-vdW-DF2": -0.79, "r²SCAN+rVV10": -0.91, "optB88-vdW": -0.73, "RPBE": -0.44}, {"member": "CoSi₂(111)", "note": "SiClF3* is taken as it lands from the gas, with no full bond from its Si to the slab. A form with one may be much lower, and may be the one in which it lands on another face.", "rev-vdW-DF2": -0.77, "r²SCAN+rVV10": -0.97, "optB88-vdW": -0.66, "RPBE": -0.36}, {"member": "CsCl-type RuSi(110)", "note": "SiClF3* is taken as it lands from the gas, with no full bond from its Si to the slab. A form with one may be much lower, and may be the one in which it lands on another face.", "rev-vdW-DF2": -0.7, "r²SCAN+rVV10": -0.68, "optB88-vdW": -0.63, "RPBE": -0.29}, {"member": "HfSi(210)", "note": "SiClF3* is taken as it lands from the gas, with no full bond from its Si to the slab. A form with one may be much lower, and may be the one in which it lands on another face.", "rev-vdW-DF2": -1.45, "r²SCAN+rVV10": -1.32, "optB88-vdW": -1.47, "RPBE": -1.13}, {"member": "IrSi(011)", "note": "SiClF3* is taken as it lands from the gas, with no full bond from its Si to the slab. A form with one may be much lower, and may be the one in which it lands on another face.", "rev-vdW-DF2": -1.5, "r²SCAN+rVV10": -1.72, "optB88-vdW": -1.42, "RPBE": -1.2}, {"member": "MnP-type RhSi(011)", "note": "SiClF3* is taken as it lands from the gas, with no full bond from its Si to the slab. A form with one may be much lower, and may be the one in which it lands on another face.", "rev-vdW-DF2": -1.22, "r²SCAN+rVV10": -1.3, "optB88-vdW": -1.19, "RPBE": -0.91}, {"member": "Mo₃Si(110)", "note": "SiClF3* is taken as it lands from the gas, with no full bond from its Si to the slab. A form with one may be much lower, and may be the one in which it lands on another face.", "rev-vdW-DF2": -0.75, "r²SCAN+rVV10": -0.6, "optB88-vdW": -0.72, "RPBE": -0.43}, {"member": "Mo₅Si₃(110)", "note": "SiClF3* is taken as it lands from the gas, with no full bond from its Si to the slab. A form with one may be much lower, and may be the one in which it lands on another face.", "rev-vdW-DF2": -1.39, "r²SCAN+rVV10": -1.4, "optB88-vdW": -1.35, "RPBE": -0.81}, {"member": "NbSi₂(10-12)", "note": "SiClF3* is taken as it lands from the gas, with no full bond from its Si to the slab. A form with one may be much lower, and may be the one in which it lands on another face.", "rev-vdW-DF2": -0.95, "r²SCAN+rVV10": -0.93, "optB88-vdW": -0.87, "RPBE": -0.55}, {"member": "NiSi(010)", "note": "SiClF3* is taken as it lands from the gas, with no full bond from its Si to the slab. A form with one may be much lower, and may be the one in which it lands on another face.", "rev-vdW-DF2": -0.97, "r²SCAN+rVV10": -1.15, "optB88-vdW": -0.95, "RPBE": -0.67}, {"member": "NiSi(111)", "note": "SiClF3* is taken as it lands from the gas, with no full bond from its Si to the slab. A form with one may be much lower, and may be the one in which it lands on another face.", "rev-vdW-DF2": -1.31, "r²SCAN+rVV10": -1.44, "optB88-vdW": -1.3, "RPBE": -1.14}, {"member": "NiSi₂(111)", "note": "SiClF3* is taken as it lands from the gas, with no full bond from its Si to the slab. A form with one may be much lower, and may be the one in which it lands on another face.", "rev-vdW-DF2": -0.81, "r²SCAN+rVV10": -0.9, "optB88-vdW": -0.82, "RPBE": -0.63}, {"member": "PtSi(011)", "note": "SiClF3* is taken as it lands from the gas, with no full bond from its Si to the slab. A form with one may be much lower, and may be the one in which it lands on another face.", "rev-vdW-DF2": -1.3, "r²SCAN+rVV10": -1.51, "optB88-vdW": -1.26, "RPBE": -1.22}, {"member": "TaSi₂(10-12)", "note": "SiClF3* is taken as it lands from the gas, with no full bond from its Si to the slab. A form with one may be much lower, and may be the one in which it lands on another face.", "rev-vdW-DF2": -0.88, "r²SCAN+rVV10": -0.89, "optB88-vdW": -0.8, "RPBE": -0.47}, {"member": "Ti₅Si₃(0001)", "note": "SiClF3* has no spin in r²SCAN+rVV10, which would make the slab a stronger magnet. Its energy includes rev-vdW-DF2's change with spin less the clean slab's, of -0.02 eV. SiClF3* had the program's warning on its electronic state: unconfirmed state. Cl* has no spin in r²SCAN+rVV10, which would make the slab a stronger magnet. Its energy includes rev-vdW-DF2's change with spin less the clean slab's, of -0.03 eV. Cl* had the program's warning on its electronic state: unconfirmed state. SiF3* has no spin in r²SCAN+rVV10, which would make the slab a stronger magnet. Its energy includes rev-vdW-DF2's change with spin less the clean slab's, of -0.02 eV. SiF3* had the program's warning on its electronic state: unconfirmed state.", "rev-vdW-DF2": -1.83, "r²SCAN+rVV10": -1.84, "optB88-vdW": -1.8, "RPBE": -1.7}, {"member": "ZrSi₂(021)", "note": "SiClF3* is taken as it lands from the gas, with no full bond from its Si to the slab. A form with one may be much lower, and may be the one in which it lands on another face.", "rev-vdW-DF2": -1.51, "r²SCAN+rVV10": -1.6, "optB88-vdW": -1.44, "RPBE": -0.99}, {"member": "hexagonal MoSi₂(10-11)", "note": "SiClF3* is taken as it lands from the gas, with no full bond from its Si to the slab. A form with one may be much lower, and may be the one in which it lands on another face.", "rev-vdW-DF2": -0.83, "r²SCAN+rVV10": -0.92, "optB88-vdW": -0.76, "RPBE": -0.26}, {"member": "tetragonal MoSi₂(110)", "note": "SiClF3* is taken as it lands from the gas, with no full bond from its Si to the slab. A form with one may be much lower, and may be the one in which it lands on another face.", "rev-vdW-DF2": -1.23, "r²SCAN+rVV10": -1.11, "optB88-vdW": -1.25, "RPBE": -1.14}, {"member": "tetragonal MoSi₂(112)", "note": "SiClF3* is taken as it lands from the gas, with no full bond from its Si to the slab. A form with one may be much lower, and may be the one in which it lands on another face.", "rev-vdW-DF2": -1.2, "r²SCAN+rVV10": -1.26, "optB88-vdW": -1.21, "RPBE": -1.16}, {"member": "tetragonal WSi₂(112)", "note": "SiClF3* is taken as it lands from the gas, with no full bond from its Si to the slab. A form with one may be much lower, and may be the one in which it lands on another face.", "rev-vdW-DF2": -1.28, "r²SCAN+rVV10": -1.36, "optB88-vdW": -1.27, "RPBE": -1.23}, {"member": "δ-Ni₂Si(100)", "note": "SiClF3* is taken as it lands from the gas, with no full bond from its Si to the slab. A form with one may be much lower, and may be the one in which it lands on another face.", "rev-vdW-DF2": -0.93, "r²SCAN+rVV10": -0.96, "optB88-vdW": -0.87, "RPBE": -0.71}], "agreement": {"margin": 0.05, "all methods but RPBE": {"on_each_member's_sign": {"agree": 25, "disagree": 0}, "on_each_pair's_order": {"agree": 244, "disagree": 11, "too_close_to_tell": 45}}, "all methods": {"on_each_member's_sign": {"agree": 25, "disagree": 0}, "on_each_pair's_order": {"agree": 221, "disagree": 34, "too_close_to_tell": 45}}, "r²SCAN+rVV10 against rev-vdW-DF2": {"on_each_member's_sign": {"agree": 25, "disagree": 0}, "on_each_pair's_order": {"agree": 252, "disagree": 6, "too_close_to_tell": 42}, "mean_difference": -0.0476, "mean_absolute_difference_as_percent_of_the_mean_size": 8.1, "mean_absolute_difference_in_changes_between_members_as_percent_of_their_mean_size": 29.1}, "optB88-vdW against rev-vdW-DF2": {"on_each_member's_sign": {"agree": 25, "disagree": 0}, "on_each_pair's_order": {"agree": 266, "disagree": 0, "too_close_to_tell": 34}, "mean_difference": 0.0404, "mean_absolute_difference_as_percent_of_the_mean_size": 4.0, "mean_absolute_difference_in_changes_between_members_as_percent_of_their_mean_size": 10.1}, "RPBE against rev-vdW-DF2": {"on_each_member's_sign": {"agree": 25, "disagree": 0}, "on_each_pair's_order": {"agree": 239, "disagree": 23, "too_close_to_tell": 38}, "mean_difference": 0.298, "mean_absolute_difference_as_percent_of_the_mean_size": 26.5, "mean_absolute_difference_in_changes_between_members_as_percent_of_their_mean_size": 45.8}}}, {"quantity": "the barrier, as the rise from the reactants to the highest of them, the top and the products, in eV", "methods_and_checks": ["Plane-wave PAW DFT. rev-vdW-DF2 made the structures and vibrations, from starts that learned potentials proposed, and r²SCAN+rVV10, optB88-vdW and RPBE are single points on those structures. optB88-vdW is close kin to rev-vdW-DF2, so their agreement shows little, and RPBE has no dispersion, so it binds large fragments too weakly. A star marks what is adsorbed. Each fragment is alone in its cell on a clean face, where a film that grows is crowded and rough. Energies are electronic, with no zero-point energy unless they say so. Against 15 barriers of small molecules on Ru, Rh, Ir and NiAl, derived from measurements (three are those of functionals that match molecular beams, one of them RPBE), the mean absolute error was 0.41 eV (46% of the mean size) in rev-vdW-DF2, 0.50 (55%) in r²SCAN+rVV10, 0.35 (39%) in optB88-vdW and 0.16 (18%) in RPBE. On average rev-vdW-DF2 put the 7 from the gas 0.56 eV (77%) too low, the 5 splittings on the surface 0.29 eV (31%) too low and the 3 recombinations 0.28 eV (22%) too high. In rev-vdW-DF2, 29 differences between them of over 0.2 eV (0.87 on average) were 58% off, and 86% had the right sign. So rev-vdW-DF2 missed our pass mark (0.2 eV and 25%, with differences under 50% off and 85% right in sign). RPBE met it. Trends between faces are barely tested. No measured case had a halogen, a precursor or a large ligand, or was on Mo or a silicide."], "members": [{"member": "C49-TiSi₂(021)", "note": "The saddle's mode hardly changes the reacting Si–Cl distance, so it's mainly another motion, such as a turn, a slide or an approach to the slab. SiClF3* is taken as it lands from the gas, with no full bond from its Si to the slab. A form with one may be much lower, and may be the one in which it lands on another face.", "rev-vdW-DF2": 0.39, "r²SCAN+rVV10": 0.42, "optB88-vdW": 0.4, "RPBE": 0.77}, {"member": "C54-TiSi₂(111)", "note": "SiClF3* is taken as it lands from the gas, with no full bond from its Si to the slab. A form with one may be much lower, and may be the one in which it lands on another face.", "rev-vdW-DF2": 0.68, "r²SCAN+rVV10": 0.81, "optB88-vdW": 0.73, "RPBE": 0.95}, {"member": "C54-TiSi₂(131)", "note": "SiClF3* is taken as it lands from the gas, with no full bond from its Si to the slab. A form with one may be much lower, and may be the one in which it lands on another face.", "rev-vdW-DF2": 0.13, "r²SCAN+rVV10": 0.19, "optB88-vdW": 0.14, "RPBE": 0.34}, {"member": "CoSi(100)", "note": "SiClF3* is taken as it lands from the gas, with no full bond from its Si to the slab. A form with one may be much lower, and may be the one in which it lands on another face.", "rev-vdW-DF2": 0.41, "r²SCAN+rVV10": 0.45, "optB88-vdW": 0.43, "RPBE": 0.56}, {"member": "CoSi₂(110)", "note": "SiClF3* is taken as it lands from the gas, with no full bond from its Si to the slab. A form with one may be much lower, and may be the one in which it lands on another face.", "rev-vdW-DF2": 0.55, "r²SCAN+rVV10": 0.59, "optB88-vdW": 0.58, "RPBE": 0.86}, {"member": "CoSi₂(111)", "note": "SiClF3* is taken as it lands from the gas, with no full bond from its Si to the slab. A form with one may be much lower, and may be the one in which it lands on another face.", "rev-vdW-DF2": 0.96, "r²SCAN+rVV10": 0.9, "optB88-vdW": 1.03, "RPBE": 1.29}, {"member": "CsCl-type RuSi(110)", "note": "SiClF3* is taken as it lands from the gas, with no full bond from its Si to the slab. A form with one may be much lower, and may be the one in which it lands on another face.", "rev-vdW-DF2": 0.59, "r²SCAN+rVV10": 0.67, "optB88-vdW": 0.64, "RPBE": 1.01}, {"member": "HfSi(210)", "note": "SiClF3* is taken as it lands from the gas, with no full bond from its Si to the slab. A form with one may be much lower, and may be the one in which it lands on another face.", "rev-vdW-DF2": 0.17, "r²SCAN+rVV10": 0.22, "optB88-vdW": 0.2, "RPBE": 0.39}, {"member": "IrSi(011)", "note": "SiClF3* is taken as it lands from the gas, with no full bond from its Si to the slab. A form with one may be much lower, and may be the one in which it lands on another face.", "rev-vdW-DF2": 0.58, "optB88-vdW": 0.64, "RPBE": 0.89}, {"member": "MnP-type RhSi(011)", "note": "SiClF3* is taken as it lands from the gas, with no full bond from its Si to the slab. A form with one may be much lower, and may be the one in which it lands on another face.", "rev-vdW-DF2": 0.68, "r²SCAN+rVV10": 0.71, "optB88-vdW": 0.73, "RPBE": 1.0}, {"member": "Mo₃Si(110)", "note": "SiClF3* is taken as it lands from the gas, with no full bond from its Si to the slab. A form with one may be much lower, and may be the one in which it lands on another face.", "rev-vdW-DF2": 0.33, "r²SCAN+rVV10": 0.36, "optB88-vdW": 0.38, "RPBE": 0.72}, {"member": "Mo₅Si₃(110)", "note": "SiClF3* is taken as it lands from the gas, with no full bond from its Si to the slab. A form with one may be much lower, and may be the one in which it lands on another face.", "rev-vdW-DF2": 0.49, "r²SCAN+rVV10": 0.56, "RPBE": 0.81}, {"member": "NbSi₂(10-12)", "note": "SiClF3* is taken as it lands from the gas, with no full bond from its Si to the slab. A form with one may be much lower, and may be the one in which it lands on another face.", "r²SCAN+rVV10": 0.52, "optB88-vdW": 0.49, "RPBE": 0.71}, {"member": "NiSi(010)", "note": "SiClF3* is taken as it lands from the gas, with no full bond from its Si to the slab. A form with one may be much lower, and may be the one in which it lands on another face.", "rev-vdW-DF2": 0.43, "r²SCAN+rVV10": 0.42, "RPBE": 0.72}, {"member": "NiSi(111)", "note": "SiClF3* is taken as it lands from the gas, with no full bond from its Si to the slab. A form with one may be much lower, and may be the one in which it lands on another face.", "rev-vdW-DF2": 0.49, "optB88-vdW": 0.5, "RPBE": 0.7}, {"member": "NiSi₂(111)", "note": "SiClF3* is taken as it lands from the gas, with no full bond from its Si to the slab. A form with one may be much lower, and may be the one in which it lands on another face.", "rev-vdW-DF2": 0.71, "r²SCAN+rVV10": 0.81, "optB88-vdW": 0.7, "RPBE": 1.01}, {"member": "PtSi(011)", "note": "SiClF3* is taken as it lands from the gas, with no full bond from its Si to the slab. A form with one may be much lower, and may be the one in which it lands on another face.", "rev-vdW-DF2": 0.53, "r²SCAN+rVV10": 0.55, "optB88-vdW": 0.56, "RPBE": 0.79}, {"member": "TaSi₂(10-12)", "note": "SiClF3* is taken as it lands from the gas, with no full bond from its Si to the slab. A form with one may be much lower, and may be the one in which it lands on another face.", "rev-vdW-DF2": 0.5, "r²SCAN+rVV10": 0.56, "RPBE": 0.74}, {"member": "Ti₅Si₃(0001)", "note": "The Si–Cl distance is already 2.96 Å in the minimum before this saddle, which is past what counts as a bond. SiClF3* has no spin in r²SCAN+rVV10, which would make the slab a stronger magnet. Its energy includes rev-vdW-DF2's change with spin less the clean slab's, of -0.02 eV. SiClF3* had the program's warning on its electronic state: unconfirmed state. Cl* has no spin in r²SCAN+rVV10, which would make the slab a stronger magnet. Its energy includes rev-vdW-DF2's change with spin less the clean slab's, of -0.03 eV. Cl* had the program's warning on its electronic state: unconfirmed state. SiF3* has no spin in r²SCAN+rVV10, which would make the slab a stronger magnet. Its energy includes rev-vdW-DF2's change with spin less the clean slab's, of -0.02 eV. SiF3* had the program's warning on its electronic state: unconfirmed state. The top has no spin in r²SCAN+rVV10, which would make the slab a stronger magnet. Its energy includes rev-vdW-DF2's change with spin less the clean slab's, of -0.04 eV. The top had the program's warning on its electronic state: unconfirmed state.", "r²SCAN+rVV10": 0.6, "optB88-vdW": 0.42, "RPBE": 0.32}, {"member": "ZrSi₂(021)", "note": "SiClF3* is taken as it lands from the gas, with no full bond from its Si to the slab. A form with one may be much lower, and may be the one in which it lands on another face.", "r²SCAN+rVV10": 0.64, "optB88-vdW": 0.57, "RPBE": 1.12}, {"member": "hexagonal MoSi₂(10-11)", "note": "SiClF3* is taken as it lands from the gas, with no full bond from its Si to the slab. A form with one may be much lower, and may be the one in which it lands on another face.", "rev-vdW-DF2": 0.71, "r²SCAN+rVV10": 0.8, "optB88-vdW": 0.76, "RPBE": 0.97}, {"member": "tetragonal MoSi₂(110)", "note": "SiClF3* is taken as it lands from the gas, with no full bond from its Si to the slab. A form with one may be much lower, and may be the one in which it lands on another face.", "rev-vdW-DF2": 0.36, "r²SCAN+rVV10": 0.45, "optB88-vdW": 0.37}, {"member": "tetragonal MoSi₂(112)", "note": "SiClF3* is taken as it lands from the gas, with no full bond from its Si to the slab. A form with one may be much lower, and may be the one in which it lands on another face.", "rev-vdW-DF2": 0.58, "r²SCAN+rVV10": 0.68, "optB88-vdW": 0.57, "RPBE": 0.79}, {"member": "tetragonal WSi₂(112)", "note": "SiClF3* is taken as it lands from the gas, with no full bond from its Si to the slab. A form with one may be much lower, and may be the one in which it lands on another face.", "rev-vdW-DF2": 0.5, "r²SCAN+rVV10": 0.59, "optB88-vdW": 0.5, "RPBE": 0.69}, {"member": "δ-Ni₂Si(100)", "note": "SiClF3* is taken as it lands from the gas, with no full bond from its Si to the slab. A form with one may be much lower, and may be the one in which it lands on another face.", "rev-vdW-DF2": 0.32, "r²SCAN+rVV10": 0.29, "optB88-vdW": 0.37, "RPBE": 0.51}]}]}